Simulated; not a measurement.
{"formula": "CdZn2Se3", "space_group": "Cc", "property": "Pockels effect", "method": {"name": "r²SCAN perturbation theory for χ⁽²⁾, the Raman tensors and the Born charges, and r²SCAN+rVV10 finite displacements for the vibrations at Γ, in a clamped cell at 0 K and at low optical frequency", "program": "The DFT code, with our own scripts for combining those by Veithen, Gonze and Ghosez's formula", "known_error": "In our tests on ten bulk crystals with gaps over 1.5 eV in r²SCAN, a main entry was typically 16% from the measured one and 0.6 to 1.3 times it, but three or four times off against films of AlN and GaN, and other entries were rougher."}, "notes": ["r is in Voigt's notation, with x along a, y along b and z normal to both. Symmetry gives the entries that aren't listed, and all change sign in the inverted crystal.", "Each largest value is over all polarisations of the light and directions of the field. The field's sense, which isn't given, is the one that makes r positive, and its parts' signs follow that.", "A field E changes the refractive index n by −n³rE/2.", "The electrons' and the ions' parts are given for the six largest entries only.", "The remaining notes are on the crystal's structure and ground state.", "The gap in r²SCAN+rVV10 is typically 20 to 30% too narrow, by our tests."], "values": {"largest_r_pm_per_V": 3.29, "largest_n3r_pm_per_V": 54.1, "largest_n3r_over_the_permittivity_along_the_field_pm_per_V": 5.62, "of_the_largest_r": {"light_polarised": "at θ = 71° from z and φ = 120° from x", "field": "at θ = 69° from z and φ = 120° from x", "electrons_part_pm_per_V": 2.83, "ions_part_pm_per_V": 0.46, "clamped_permittivity_along_the_field": 9.61, "vibrations_that_give_most": [{"frequency_cm-1": 184, "part_pm_per_V": 0.1, "kinetic_energy": "67% on Se, 23% on Cd and 10% on Zn"}]}, "r_pm_per_V": {"r33": -3.19, "r21": -2.31, "r11": 2.29, "r62": -2.29, "r23": 1.7, "r13": 1.65, "r42": 1.65, "r51": 1.62, "r53": -0.06}, "electrons_parts_pm_per_V": {"r33": -2.71, "r21": -1.98, "r11": 2.0, "r62": -1.99, "r23": 1.41, "r13": 1.39}, "ions_parts_pm_per_V": {"r33": -0.48, "r21": -0.33, "r11": 0.29, "r62": -0.3, "r23": 0.28, "r13": 0.26}, "refractive_indices_for_light_polarised": {"at θ = 33° from z and φ = 180° from x": 2.534, "along b": 2.547, "at θ = 57° from z and φ = 0° from x": 2.548}}, "structure": {"cell": {"a": 7.084, "b": 12.316, "c": 7.061, "beta": 109.12}, "sites": [["Cd", "4a", 0, 0.0866, 0], ["Zn", "4a", 0.0004, 0.4169, 0.0027], ["Zn", "4a", 0.0014, 0.2546, 0.5036], ["Se", "4a", 0.1069, 0.4185, 0.37], ["Se", "4a", 0.1348, 0.2615, 0.8719], ["Se", "4a", 0.1373, 0.0938, 0.3931]], "relaxed_in": "r²SCAN+rVV10", "starting_structure": "a calculated one from the Alexandria database"}, "ground_state": {"method": "r²SCAN+rVV10", "program": "dft", "energy_above_hull_meV_per_atom": 7, "magnetic_order": "none"}, "notes_on_the_results": {"notes": ["The electrons' response keeps r²SCAN's own gap, which is about 1.6 eV on its k-mesh, though a mesh can miss the band edges. The cell is clamped, as above its acoustic resonances, so the part that a piezoelectric strain adds is left out.", "The product n³r is largest for about the same light and field as r.", "The ratio of n³r to the clamped permittivity along the field is largest for about the same light and field as r."]}, "run_times": {"this_property": ["r²SCAN DFPT Raman tensors and χ⁽²⁾ with their ground state (12 atoms, 4×4×4 k-mesh, 7×7×7 k-mesh for the density and further k-points of its own for the field's response): 31 min on 16 vCPUs (Intel Xeon).", "r²SCAN+rVV10 finite-difference Γ-point phonons with their ground state (12 atoms, 60 k-points): 4.1 min on 16 vCPUs (AMD EPYC).", "r²SCAN DFPT permittivity and Born charges with their ground state (12 atoms, 60 k-points, 5×5×5 k-mesh for the density and further k-points of its own for the field's response): 4.4 min on 4 vCPUs (AMD EPYC 9R05).", "Together these used 9.6 vCPU-hours."]}}